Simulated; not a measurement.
{"material": "Ir(111) on Sr-ended SrHfO₃(010) (orthorhombic perovskite structure)", "family": "metal films on oxides and halides", "design": {"metal": "Ir(111)", "substrate": "SrHfO3(010):Sr"}, "interface": "Ir(111) on Sr-ended SrHfO₃(010) (orthorhombic perovskite structure)", "metal_structure": "fcc", "model": "A clean film on a clean face, at 0 K. It is strained to a common cell with at least six of its atoms to a layer, and never to a smaller one or a multiple of that, even where the two lattices match, so it usually meets the face at many different sites. The work of adhesion is the work to part them, or twice the metal's surface energy if that is less. The contact angle follows from it by the Young–Dupré equation.", "method": "r²SCAN+rVV10 with PAW at 450 eV, in the DFT code. The learned potential PET-MAD searched for the face's reconstruction and the film's placing, and DFT relaxed the lowest that it found, with the ceramic's lower half held and the film's outer layers rigid. There is no dipole correction. Each material's crystal and surface energy, and an insulator's band edges, were calculated once beforehand, and aren't among this design's timed runs.", "check_against_measurements": {"summary": "The work of adhesion was compared with published wetting, mostly read at second hand (Harding 1970, Ogino 1973, Li 1992, Gladkikh 2015, and others). Nearly all is of liquid drops, whose works were divided by 0.78, the median ratio of the liquids' measured tensions to the calculated surface energies. On 46 pairs, changes were 0.73 J/m² off, against 0.84 for predicting none, but changes of substrate alone were no better than predicting none, and Fe, Co and Ni on silica came out about 1 J/m² too low. So the least change is supported only for a change of metal. A single contact angle, fitted to all pairs, does better, at 0.60. Pairs that reacted in the laboratory were left out, though some are allowed here, such as Ti on MgO. The angle was not scored, and the height and the barrier are unchecked. Three pairs that were found later, on Y₂O₃ and BaTiO₃, were missed by 0.4 to 0.6 J/m², and leave those figures nearly as they are. Only 16 of the listed crystals were compared, so the rest are unchecked, as are films of Sb, Bi and compounds.", "properties": {"work of adhesion": {"bar": "missed, with an error in a change of 0.73 J/m² where at most 0.45 was allowed, and 73% of signs right where 80% were needed", "least_change_taken_as_resolved": "0.8 J/m²"}}, "failed": {"a work of adhesion's change between two substrates": "an error in a change of 0.68 J/m², against a bar of 0.45 and 0.60 for predicting no change"}}, "warnings": ["This face's ending names its highest atoms, or an ionic crystal's highest cation, which needn't make up its whole outer plane."], "work_of_adhesion_J_per_m2": 1.04, "work_to_part_J_per_m2": 1.04, "work_to_part_before_sides_relax_J_per_m2": 1.44, "work_to_part_by_PET_MAD_J_per_m2": 0.74, "contact_angle_degrees": 130, "metal_surface_energy_J_per_m2": 2.91, "ceramic_surface_energy_mean_of_both_faces_J_per_m2": 1.52, "first_layer_above_highest_ceramic_atom_angstrom": 2.36, "first_layer_to_nearest_ceramic_atom": {"Ir–Sr": {"least_angstrom": 2.89, "mean_angstrom": 3.19}, "Ir–O": {"least_angstrom": 2.2, "mean_angstrom": 2.94}, "Ir–Hf": {"least_angstrom": 4.24, "mean_angstrom": 4.71}}, "in_the_top_angstrom_of_a_cell_of_the_bare_face": "2 O and 2 Sr", "area_angstrom2": 99.8, "film_principal_strains": [0.0423, 0.0026], "angle_as_laid_between_film_shortest_in_plane_bond_and_face_shortest_repeat_degrees": 15.9, "k_mesh": [3, 2, 1], "electron_barrier_with_HSE06_edges_eV": 2.87, "ceramic_HSE06_gap_on_its_mesh_eV": 5.88, "barrier_range_over_the_middle_atoms_eV": 0.74, "barrier_definition": "The bulk's HSE06 conduction edge, lined up on the electrostatic potential at the slab's middle atoms, less the slab's r²SCAN+rVV10 Fermi level. The range is the span of those atoms' line-ups. That span is between single sites of a thin, relaxed slab, and isn't the mean's error. In 173 test designs the innermost atoms alone moved the mean by at most about 0.25 eV.", "bulk_HSE06_and_r2SCAN_edges_seconds_on_16_CPUs": 79, "crystals": ["SrHfO₃ is indexed in Pnma, with a = 5.781 Å, b = 8.139 Å, c = 5.754 Å, as DFT relaxed it. It started from the Materials Project's entry mp-3378, which PET-MAD relaxed first."], "structure_relaxed_by_PET_MAD": {"cell_angstrom": [[5.754, 5.781, 0.0], [-11.507, 5.781, 0.0], [0.0, 0.0, 26.693]], "elements": ["Sr", "Sr", "Sr", "Sr", "Sr", "Sr", "O", "O", "O", "O", "O", "O", "O", "O", "O", "O", "O", "O", "Hf", "Hf", "Hf", "Hf", "Hf", "Hf", "O", "O", "O", "O", "O", "O", "Sr", "Sr", "Sr", "Sr", "Sr", "Sr", "O", "O", "O", "O", "O", "O", "O", "O", "O", "O", "O", "O", "Hf", "Hf", "Hf", "Hf", "Hf", "Hf", "O", "O", "O", "O", "O", "O", "Ir", "Ir", "Ir", "Ir", "Ir", "Ir", "Ir", "Ir", "Ir", "Ir", "Ir", "Ir", "Ir", "Ir", "Ir", "Ir", "Ir", "Ir", "Ir", "Ir", "Ir", "Ir", "Ir", "Ir", "Ir", "Ir", "Ir", "Ir", "Ir", "Ir", "Ir", "Ir", "Ir", "Ir", "Ir", "Ir", "Ir", "Ir", "Ir", "Ir", "Ir", "Ir", "Ir", "Ir", "Ir", "Ir", "Ir", "Ir", "Ir", "Ir", "Ir", "Ir", "Ir", "Ir", "Ir", "Ir", "Ir", "Ir", "Ir", "Ir"], "positions_angstrom": [[-0.04, 5.948, 11.708], [-5.854, 5.96, 11.717], [-0.023, 0.147, 11.727], [-2.793, 2.908, 11.712], [-2.808, 8.901, 11.72], [2.912, 3.08, 11.727], [-0.288, 2.697, 11.797], [-0.369, 8.479, 11.79], [-6.126, 8.662, 11.833], [-2.619, 5.65, 12.034], [-8.292, 5.675, 11.777], [3.263, 5.742, 11.765], [1.65, 7.441, 10.0], [-4.099, 7.433, 10.095], [1.69, 1.686, 10.001], [-4.548, 4.556, 10.068], [-4.53, 10.34, 10.01], [1.219, 4.56, 10.044], [-2.915, 5.779, 9.851], [-8.632, 5.801, 9.806], [2.885, 5.784, 9.806], [-5.76, 2.885, 9.83], [-5.756, 8.694, 9.841], [0.018, 2.888, 9.83], [-1.233, 1.254, 9.467], [-1.257, 6.98, 9.55], [-6.952, 7.008, 9.526], [-1.672, 4.138, 9.619], [-7.401, 4.118, 9.504], [4.104, 4.118, 9.49], [-2.844, 2.738, 7.725], [-2.844, 8.519, 7.725], [-8.598, 8.519, 7.725], [-0.032, 5.629, 7.725], [-5.786, 5.629, 7.725], [-5.786, 11.41, 7.725], [2.471, 5.868, 7.725], [-3.282, 5.868, 7.725], [-9.036, 5.868, 7.725], [-5.348, 2.977, 7.725], [-5.348, 8.758, 7.725], [0.405, 2.977, 7.725], [-1.515, 4.258, 6.043], [-7.269, 4.258, 6.043], [-7.269, 10.039, 6.043], [-1.362, 1.368, 6.042], [-1.362, 7.149, 6.042], [-7.115, 7.149, 6.042], [-5.697, 2.867, 5.801], [-5.697, 8.648, 5.801], [0.056, 2.867, 5.801], [-2.933, 5.758, 5.801], [-8.687, 5.758, 5.801], [2.821, 5.758, 5.801], [-4.426, 4.439, 5.5], [-4.426, 10.22, 5.5], [1.328, 4.439, 5.5], [1.549, 7.33, 5.503], [-4.205, 7.33, 5.503], [-9.958, 7.33, 5.503], [-5.422, 6.419, 14.711], [-3.556, 8.329, 14.687], [-6.222, 9.108, 14.573], [-8.952, 9.927, 14.708], [-11.576, 10.617, 14.687], [-2.81, 5.724, 14.129], [-1.608, 10.278, 14.696], [-4.27, 11.005, 14.679], [-7.04, 11.824, 14.698], [-9.666, 12.572, 14.676], [-0.832, 7.603, 14.637], [-8.121, 7.142, 14.674], [-10.816, 7.938, 14.656], [-7.727, 14.49, 14.708], [1.085, 9.504, 14.659], [-4.261, 5.258, 16.805], [-2.374, 7.144, 16.778], [-5.076, 7.959, 16.853], [-7.746, 8.715, 16.794], [-10.445, 9.489, 16.855], [-13.144, 10.291, 16.828], [-0.49, 9.146, 16.832], [-3.148, 9.874, 16.852], [-5.842, 10.623, 16.788], [-8.548, 11.442, 16.871], [-11.229, 12.204, 16.814], [-6.986, 6.028, 16.858], [-3.952, 12.607, 16.815], [-6.599, 13.341, 16.85], [-9.293, 14.143, 16.824], [-3.173, 4.116, 18.979], [-1.255, 6.043, 18.979], [-3.94, 6.814, 18.979], [-6.625, 7.585, 18.979], [-9.31, 8.356, 18.979], [-11.995, 9.126, 18.979], [0.663, 7.97, 18.979], [-2.022, 8.741, 18.979], [-4.707, 9.512, 18.979], [-7.392, 10.283, 18.979], [-10.077, 11.053, 18.979], [-0.104, 10.668, 18.979], [-2.789, 11.439, 18.979], [-5.474, 12.21, 18.979], [-8.159, 12.98, 18.979], [-5.474, 6.429, 21.193], [-3.556, 8.356, 21.193], [-6.242, 9.126, 21.193], [-8.927, 9.897, 21.193], [-11.612, 10.668, 21.193], [-2.789, 5.658, 21.193], [-1.639, 10.283, 21.193], [-4.324, 11.053, 21.193], [-7.009, 11.824, 21.193], [-9.694, 12.595, 21.193], [-0.871, 7.585, 21.193], [-8.159, 7.199, 21.193], [-10.844, 7.97, 21.193], [-7.776, 14.522, 21.193], [1.046, 9.512, 21.193]]}, "structure_relaxed_by_DFT": {"cell_angstrom": [[5.754, 5.781, 0.0], [-11.507, 5.781, 0.0], [0.0, 0.0, 26.693]], "elements": ["Sr", "Sr", "Sr", "Sr", "Sr", "Sr", "O", "O", "O", "O", "O", "O", "O", "O", "O", "O", "O", "O", "Hf", "Hf", "Hf", "Hf", "Hf", "Hf", "O", "O", "O", "O", "O", "O", "Sr", "Sr", "Sr", "Sr", "Sr", "Sr", "O", "O", "O", "O", "O", "O", "O", "O", "O", "O", "O", "O", "Hf", "Hf", "Hf", "Hf", "Hf", "Hf", "O", "O", "O", "O", "O", "O", "Ir", "Ir", "Ir", "Ir", "Ir", "Ir", "Ir", "Ir", "Ir", "Ir", "Ir", "Ir", "Ir", "Ir", "Ir", "Ir", "Ir", "Ir", "Ir", "Ir", "Ir", "Ir", "Ir", "Ir", "Ir", "Ir", "Ir", "Ir", "Ir", "Ir", "Ir", "Ir", "Ir", "Ir", "Ir", "Ir", "Ir", "Ir", "Ir", "Ir", "Ir", "Ir", "Ir", "Ir", "Ir", "Ir", "Ir", "Ir", "Ir", "Ir", "Ir", "Ir", "Ir", "Ir", "Ir", "Ir", "Ir", "Ir", "Ir", "Ir"], "positions_angstrom": [[-0.12, 5.878, 11.528], [-5.735, 5.778, 11.578], [0.016, 0.034, 11.556], [-2.734, 2.781, 11.534], [-2.873, 8.676, 11.553], [2.879, 3.059, 11.578], [-0.098, 2.696, 11.868], [-0.482, 8.394, 11.788], [-6.183, 9.028, 11.825], [-2.752, 5.921, 11.862], [-8.151, 5.393, 11.818], [3.342, 5.945, 11.759], [1.527, 7.303, 9.966], [-4.284, 7.303, 9.991], [1.617, 1.531, 10.005], [-4.404, 4.36, 10.046], [-4.404, 10.212, 9.94], [1.357, 4.447, 10.045], [-2.924, 5.762, 9.81], [-8.589, 5.725, 9.821], [2.892, 5.784, 9.77], [-5.774, 2.842, 9.789], [-5.774, 8.7, 9.804], [0.068, 2.858, 9.803], [-1.311, 1.369, 9.466], [-1.358, 7.066, 9.455], [-7.064, 7.1, 9.623], [-1.516, 4.226, 9.685], [-7.275, 4.193, 9.414], [4.175, 4.219, 9.421], [-2.844, 2.738, 7.725], [-2.844, 8.519, 7.725], [-8.598, 8.519, 7.725], [-0.032, 5.629, 7.725], [-5.786, 5.629, 7.725], [-5.786, 11.41, 7.725], [2.471, 5.868, 7.725], [-3.282, 5.868, 7.725], [-9.036, 5.868, 7.725], [-5.348, 2.977, 7.725], [-5.348, 8.758, 7.725], [0.405, 2.977, 7.725], [-1.515, 4.258, 6.043], [-7.269, 4.258, 6.043], [-7.269, 10.039, 6.043], [-1.362, 1.368, 6.042], [-1.362, 7.149, 6.042], [-7.115, 7.149, 6.042], [-5.697, 2.867, 5.801], [-5.697, 8.648, 5.801], [0.056, 2.867, 5.801], [-2.933, 5.758, 5.801], [-8.687, 5.758, 5.801], [2.821, 5.758, 5.801], [-4.426, 4.439, 5.5], [-4.426, 10.22, 5.5], [1.328, 4.439, 5.5], [1.549, 7.33, 5.503], [-4.205, 7.33, 5.503], [-9.958, 7.33, 5.503], [-5.795, 6.886, 14.312], [-3.932, 8.791, 14.302], [-6.521, 9.477, 14.101], [-9.319, 10.345, 14.276], [-11.926, 11.055, 14.338], [-3.054, 6.057, 14.041], [-2.033, 10.771, 14.123], [-4.606, 11.447, 14.297], [-7.437, 12.2, 14.2], [-10.017, 13.013, 14.299], [-1.08, 8.046, 14.148], [-8.482, 7.561, 14.297], [-11.252, 8.42, 14.044], [-8.115, 14.975, 14.338], [0.797, 9.897, 14.275], [-4.628, 5.696, 16.369], [-2.7, 7.6, 16.312], [-5.445, 8.409, 16.439], [-8.105, 9.161, 16.368], [-10.788, 9.868, 16.395], [-13.516, 10.751, 16.422], [-0.859, 9.59, 16.344], [-3.485, 10.304, 16.418], [-6.22, 11.065, 16.346], [-8.892, 11.85, 16.433], [-11.59, 12.657, 16.417], [-7.332, 6.443, 16.416], [-4.327, 13.046, 16.375], [-6.953, 13.733, 16.366], [-9.643, 14.554, 16.445], [-3.528, 4.552, 18.543], [-1.61, 6.479, 18.543], [-4.295, 7.25, 18.543], [-6.98, 8.02, 18.543], [-9.666, 8.791, 18.543], [-12.35, 9.562, 18.543], [0.308, 8.406, 18.543], [-2.377, 9.177, 18.543], [-5.062, 9.947, 18.543], [-7.748, 10.718, 18.543], [-10.433, 11.489, 18.543], [-0.46, 11.104, 18.543], [-3.145, 11.874, 18.543], [-5.83, 12.645, 18.543], [-8.515, 13.416, 18.543], [-5.83, 6.864, 20.757], [-3.912, 8.791, 20.757], [-6.597, 9.562, 20.757], [-9.282, 10.333, 20.757], [-11.967, 11.104, 20.757], [-3.145, 6.093, 20.757], [-1.994, 10.718, 20.757], [-4.679, 11.489, 20.757], [-7.364, 12.26, 20.757], [-10.049, 13.031, 20.757], [-1.227, 8.02, 20.757], [-8.515, 7.635, 20.757], [-11.2, 8.406, 20.757], [-8.131, 14.958, 20.757], [0.691, 9.947, 20.757]]}, "run_times": ["search of a film's placings with PET-MAD (120 atoms): 83 s on 16 vCPUs (AMD EPYC).", "r²SCAN+rVV10 relaxation of a slab, 5 runs (60 to 120 atoms): 30 to 1,108 s each on 16 vCPUs (AMD EPYC).", "r²SCAN+rVV10 levels of a slab (120 atoms): 91 s on 16 vCPUs (AMD EPYC)."]}